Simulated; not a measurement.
{"material": "Hf0.5Zr0.5O2 with Ge on 6.25% of the cation sites, as a (111) film at -2% biaxial strain", "wanted": "its permittivity, stiffness and piezoelectric constants", "series": ["Hf0.5Zr0.5O2 with 2 X on cation sites, in a cell of 32 formula units, as a (111) film at -2% strain: the element X changes", "Hf0.5Zr0.5O2 with 2 Ge on cation sites, in a cell of 32 formula units, as a (111) film: the strain changes", "Fluorite oxides with 2 Ge on cation sites, in a cell of 32 formula units, as a (111) film at -2% strain: the host changes", "Hf0.5Zr0.5O2 with n Ge on cation sites, in a cell of 32 formula units, as a (111) film at -2% strain: the number n changes"], "method": "Plane-wave PAW DFT in our DFT code, at 0 K, in a neutral periodic cell of 32 formula units, Hf15Zr15Ge2O64, with a smooth cutoff centred at 570 eV (510 in HSE06). Structures were searched with the learned potential PET-MAD, and relaxed on the forces of r²SCAN+rVV10. The cations are in one fixed quasi-random arrangement. The search for the tetragonal phase leans against forms in which Hf and Zr lose their eighth bond, so such a form can lie lower. The film is a bulk cell with no surfaces, whose plane is held at this strain from the same composition's stress-free polar phase (positive is tensile). It can stretch and shear out of that plane. The other phases are clamped to that plane, each in the lowest of the orientations that fit it best. One that wasn't found may last in an orientation that fits less well. Values in r²SCAN, PBEsol and LDA are each relaxed again in that functional, on its own lattice. Gaps are between the last filled and the first empty level on four k-points that include Γ, after a search for lower electronic states, and HSE06's are on the r²SCAN+rVV10 structures. Optical permittivities and Born charges are by perturbation theory, on k-points that our DFT code refines. The ions' harmonic response, the stiffness and the Berry phases are by finite differences on the k-point (¼, ¼, ¼).", "definitions": "Permittivities are relative and at fixed strain, stiffnesses are at fixed field, and piezoelectric constants are the proper ones. All are those of one domain, with no part from moving walls, hopping defects or a change of phase. Axes 1, 2 and 3 are x, y and z, which lie along or near each cell's a, b and c. In the polar phase a is the long axis, and c points along the polarisation as counted from the fluorite structure. The tetragonal phase has a cell like the fluorite's, and its fourfold axis is that of its largest shift, which is usually a. d33f is along the normal of the film, with the plane across it clamped. A mean is a third of the trace. Stiffnesses are the slopes of the stress in the strained state, and C13 is that of σ3. The effective polar frequency is that at which one vibration with all the Born charges' strength would give the ions' part of the permittivity. The shifts are means along axis 3, for a field or a strain along it, and linearity is tested only there. Coordinations are Hoppe's effective ones.", "known_errors": ["Mean errors of r²SCAN+rVV10 against measurements at room temperature, with marks that were set beforehand: monoclinic and polar fluorites' static permittivity, 17% on 4 values (mark 25%); bulk yttria-stabilised zirconia's static permittivity, 21% on 4 values (mark 20%) and 44% on 1 change with doping, which misses; doped tetragonal and cubic films' static permittivity, 41% on 6 values (mark 25%), which misses; yttria-stabilised zirconia's optical permittivity, 9% on 1 value (mark 10%).", "For HfO2 and its alloys alone, the sizes were off by these amounts: static permittivity −31 to +145% (8 values).", "For ZrO2 and its alloys alone, the sizes were off by these amounts: static permittivity −11 to +27% (6 values); optical permittivity +9% (1 value).", "Laboratories differ by up to about half on these permittivities. Stiffnesses, piezoelectric constants, strained films and uncompensated vacancies weren't checked against measurements.", "Against denser k-meshes, in one or two doped cells, the semilocal permittivities, stiffnesses and e33 moved by 0.2% at most, and the shears' e by under 2%, but the one k-point splits tetragonal HfO2's two equal principal values by up to 6%.", "In 16 polar cells VASP, along our DFT code's patterns of shifts, differed on average by 2.9% in the ions' part of ε33, 3.7% in e33 and 0.6% in C33.", "In 3 doped hafnias, the standard deviation between two or three quasi-random arrangements was 0 to 2% in the monoclinic phase's mean static permittivity, 1 to 5% in the polar one's, 18 to 39% in the tetragonal one's and 7 to 43% in e33.", "In 5 doped zirconias, the standard deviation between two or three quasi-random arrangements was 0 to 1% in the monoclinic phase's mean static permittivity, 1 to 10% in the polar one's, 2 to 7% in the tetragonal one's and 3 to 32% in e33."], "doubts": ["Some of these results are doubtful; see the notes after them."], "phases": {"polar orthorhombic (Pca2₁)": {"mean_static_permittivity": {"r²SCAN+rVV10": 24.2, "r²SCAN": 25.5, "PBEsol": 25.3, "LDA": 23.2}, "static_permittivity_normal_to_the_film": {"r²SCAN+rVV10": 27.0, "r²SCAN": 28.2, "PBEsol": 28.4, "LDA": 25.4}, "static_permittivity_11_22_33": {"r²SCAN+rVV10": [18.9, 25.1, 28.6], "r²SCAN": [19.2, 26.7, 30.6], "PBEsol": [20.1, 26.7, 29.1], "LDA": [19.2, 24.4, 26.2]}, "mean_optical_permittivity": {"r²SCAN+rVV10": 4.85, "r²SCAN": 4.82, "PBEsol": 5.29, "LDA": 5.3}, "e33_C_per_m2": {"r²SCAN+rVV10": -2.47, "r²SCAN": -2.25, "PBEsol": -2.36, "LDA": -2.52}, "e31_C_per_m2": {"r²SCAN+rVV10": -2.39, "r²SCAN": -2.43, "PBEsol": -2.35, "LDA": -1.8}, "e32_C_per_m2": {"r²SCAN+rVV10": -2.41, "r²SCAN": -2.24, "PBEsol": -2.35, "LDA": -2.18}, "e15_C_per_m2": {"r²SCAN+rVV10": -0.38, "r²SCAN": -0.41, "PBEsol": -0.39, "LDA": -0.27}, "e24_C_per_m2": {"r²SCAN+rVV10": 0.96, "r²SCAN": 0.99, "PBEsol": 0.98, "LDA": 0.99}, "d33f_pm_per_V": {"r²SCAN+rVV10": -10.19, "r²SCAN": -12.85, "PBEsol": -10.0, "LDA": -5.18}, "C11_C22_C33_GPa": {"r²SCAN+rVV10": [359, 393, 393], "r²SCAN": [335, 396, 398], "PBEsol": [345, 375, 377], "LDA": [397, 398, 384]}, "C23_C13_C12_GPa": {"r²SCAN+rVV10": [134, 114, 142], "r²SCAN": [138, 105, 136], "PBEsol": [131, 113, 138], "LDA": [138, 134, 166]}, "C44_C55_C66_GPa": {"r²SCAN+rVV10": [85, 71, 119], "r²SCAN": [82, 55, 108], "PBEsol": [80, 68, 114], "LDA": [84, 86, 129]}, "gap_eV": {"r²SCAN+rVV10": 4.42, "r²SCAN": 4.45, "PBEsol": 3.74, "LDA": 3.74, "HSE06": 5.57}, "lattice_constants_A": {"r²SCAN+rVV10": [5.239, 4.98, 5.018], "r²SCAN": [5.266, 4.993, 5.035], "PBEsol": [5.228, 4.976, 5.012], "LDA": [5.174, 4.937, 4.968]}, "what_explains_them_in_r²SCAN+rVV10": {"angles_deg": [88.5, 88.5, 88.6], "volume_per_cation_site_A3": 32.69, "density_g_per_cm3": 8.277, "by_element": {"Ge": {"coordination": 5.4, "bond_A": 1.901, "bader_charge_e": 2.53, "mean_born_charge_e": 4.43, "shift_against_O_pm_per_MV_per_cm": 0.7, "shift_against_O_pm_per_percent_of_strain": -0.77}, "Hf": {"coordination": 6.5, "bond_A": 2.108, "bader_charge_e": 2.72, "mean_born_charge_e": 5.23, "shift_against_O_pm_per_MV_per_cm": 1.02, "shift_against_O_pm_per_percent_of_strain": -1.59}, "Zr": {"coordination": 6.6, "bond_A": 2.124, "bader_charge_e": 2.69, "mean_born_charge_e": 5.32, "shift_against_O_pm_per_MV_per_cm": 1.03, "shift_against_O_pm_per_percent_of_strain": -1.68}, "O": {"coordination": 3.2, "bond_A": 2.097, "bader_charge_e": -1.35, "mean_born_charge_e": -2.61}}, "mean_stress_in_the_plane_GPa": -8.3, "anions'_mean_polar_shift_A": 0.253, "effective_polar_frequency_per_cm": 300, "ions'_part_of_the_permittivity_33": {"linear": 23.8, "between fields of ±1 MV/cm": 23.9}, "with_the_ions_clamped": {"e33_C_per_m2": 0.6, "C33_GPa": 471}, "ions'_part_of_e33_C_per_m2": {"linear": -3.07, "between strains of ±0.5%": -3.07}}}, "tetragonal (P4₂/nmc)": {"orientation": "It has its fourfold axis at about 55° to the film's normal.", "mean_static_permittivity": {"r²SCAN+rVV10": 31.8, "r²SCAN": 32.5, "PBEsol": 32.3, "LDA": 31.4}, "static_permittivity_normal_to_the_film": {"r²SCAN+rVV10": 34.8, "r²SCAN": 34.9, "PBEsol": 34.7, "LDA": 34.3}, "static_permittivity's_principal_values": {"r²SCAN+rVV10": [18.6, 34.2, 42.6], "r²SCAN": [18.6, 35.5, 43.4], "PBEsol": [19.8, 35.6, 41.7], "LDA": [19.6, 33.7, 40.9]}, "mean_optical_permittivity": {"r²SCAN+rVV10": 4.83, "r²SCAN": 4.81, "PBEsol": 5.26, "LDA": 5.27}, "gap_eV": {"r²SCAN+rVV10": 4.61, "r²SCAN": 4.64, "PBEsol": 4.05, "LDA": 4.04, "HSE06": 5.77}, "lattice_constants_A": {"r²SCAN+rVV10": [5.211, 5.05, 5.058], "r²SCAN": [5.236, 5.062, 5.069], "PBEsol": [5.2, 5.049, 5.055], "LDA": [5.14, 5.01, 5.016]}, "share_of_Hf_and_Zr_with_eight_bonds_of_those_that_vacancies_allow": {"r²SCAN+rVV10": 0.53, "r²SCAN": 0.47, "PBEsol": 0.43, "LDA": 0.53}, "what_explains_them_in_r²SCAN+rVV10": {"angles_deg": [87.3, 88.4, 88.1], "volume_per_cation_site_A3": 33.21, "density_g_per_cm3": 8.148, "by_element": {"Ge": {"coordination": 4.0, "bond_A": 1.785, "bader_charge_e": 2.51, "mean_born_charge_e": 3.96, "shift_against_O_pm_per_MV_per_cm": 0.97}, "Hf": {"coordination": 6.4, "bond_A": 2.119, "bader_charge_e": 2.73, "mean_born_charge_e": 5.25, "shift_against_O_pm_per_MV_per_cm": 1.58}, "Zr": {"coordination": 6.6, "bond_A": 2.141, "bader_charge_e": 2.7, "mean_born_charge_e": 5.32, "shift_against_O_pm_per_MV_per_cm": 1.51}, "O": {"coordination": 3.1, "bond_A": 2.095, "bader_charge_e": -1.35, "mean_born_charge_e": -2.6}}, "mean_stress_in_the_plane_GPa": -2.0, "anions'_mean_tetragonal_shift_along_a_b_c_A": [0.31, 0.0, 0.06], "effective_polar_frequency_per_cm": 250, "ions'_part_of_the_permittivity_33": {"linear": 36.1, "between fields of ±1 MV/cm": 36.3}}}, "monoclinic (P2₁/c)": {"orientation": "It has its long axis (when stress-free) at about 55° to the film's normal, its twofold axis at about 55° to the film's normal and the normal within its acute angle.", "mean_static_permittivity": {"r²SCAN+rVV10": 20.9, "r²SCAN": 21.0, "PBEsol": 21.5, "LDA": 21.0}, "static_permittivity_normal_to_the_film": {"r²SCAN+rVV10": 19.6, "r²SCAN": 19.6, "PBEsol": 20.7, "LDA": 20.6}, "static_permittivity's_principal_values": {"r²SCAN+rVV10": [15.6, 20.8, 26.3], "r²SCAN": [15.6, 21.0, 26.4], "PBEsol": [16.3, 21.5, 26.8], "LDA": [16.1, 21.0, 26.0]}, "mean_optical_permittivity": {"r²SCAN+rVV10": 4.69, "r²SCAN": 4.67, "PBEsol": 5.1, "LDA": 5.11}, "gap_eV": {"r²SCAN+rVV10": 4.58, "r²SCAN": 4.54, "PBEsol": 3.9, "LDA": 3.96, "HSE06": 5.72}, "lattice_constants_A": {"r²SCAN+rVV10": [5.032, 5.136, 5.346], "r²SCAN": [5.048, 5.151, 5.368], "PBEsol": [5.03, 5.134, 5.344], "LDA": [4.986, 5.093, 5.287]}, "what_explains_them_in_r²SCAN+rVV10": {"angles_deg": [83.4, 87.2, 89.1], "volume_per_cation_site_A3": 34.28, "density_g_per_cm3": 7.895, "by_element": {"Ge": {"coordination": 5.4, "bond_A": 1.898, "bader_charge_e": 2.53, "mean_born_charge_e": 4.37, "shift_against_O_pm_per_MV_per_cm": 0.48}, "Hf": {"coordination": 6.3, "bond_A": 2.11, "bader_charge_e": 2.72, "mean_born_charge_e": 5.17, "shift_against_O_pm_per_MV_per_cm": 0.43}, "Zr": {"coordination": 6.2, "bond_A": 2.115, "bader_charge_e": 2.69, "mean_born_charge_e": 5.28, "shift_against_O_pm_per_MV_per_cm": 0.48}, "O": {"coordination": 3.1, "bond_A": 2.097, "bader_charge_e": -1.35, "mean_born_charge_e": -2.59}}, "mean_stress_in_the_plane_GPa": -2.1, "effective_polar_frequency_per_cm": 320, "ions'_part_of_the_permittivity_33": {"linear": 11.6, "between fields of ±1 MV/cm": 11.6}}}}, "changes": {"from": "Hf0.5Zr0.5O2 with Ge on 6.25% of the cation sites, as a (111) film at 0% biaxial strain", "the polar phase's static permittivity normal to the film": {"r²SCAN+rVV10": 2.0, "r²SCAN": 1.8, "PBEsol": 2.3, "LDA": 1.3, "methods_agree_on_the_sign": "yes"}, "the polar phase's e33, in C/m²": {"r²SCAN+rVV10": -0.62, "r²SCAN": -0.42, "PBEsol": -0.62, "LDA": -0.68, "methods_agree_on_the_sign": "yes"}, "the polar phase's d33 with its plane clamped, in pm/V": {"r²SCAN+rVV10": -6.28, "r²SCAN": -7.74, "PBEsol": -6.36, "LDA": -2.74, "methods_agree_on_the_sign": "yes"}, "the tetragonal phase's static permittivity normal to the film, with its fourfold axis at about 55° to the film's normal": {"r²SCAN+rVV10": -14.5, "r²SCAN": -7.9, "PBEsol": -12.0, "LDA": -3.9, "methods_agree_on_the_sign": "yes", "note": "In at least one method the other case's tetragonal cell is far from its pure phase."}, "the monoclinic phase's static permittivity normal to the film, with its long axis (when stress-free) at about 55° to the film's normal, its twofold axis at about 55° to the film's normal and the normal within its acute angle": {"r²SCAN+rVV10": -3.1, "r²SCAN": -4.3, "PBEsol": -2.1, "LDA": -0.9, "methods_agree_on_the_sign": "yes", "note": "In at least one method the other case's monoclinic cell is far from its pure phase."}}, "r²SCAN+rVV10_structure_of_the_polar_phase": {"cell_A": [[10.477, 0.123, 0.134], [0.132, 9.958, 0.134], [0.132, 0.123, 10.034]], "fractional_positions": {"Ge": "0.9735 0.0079 0.9914; 0.7801 0.4980 0.7324", "Hf": "0.9835 0.9924 0.5015; 0.0222 0.7633 0.2502; 0.9914 0.4984 0.4965; 0.0120 0.2585 0.7481; 0.7346 0.7604 0.4962; 0.7372 0.2637 0.5078; 0.5116 0.7479 0.7466; 0.5208 0.7556 0.2509; 0.4797 0.4877 0.0045; 0.4836 0.4954 0.5018; 0.5126 0.2592 0.7548; 0.2724 0.9873 0.2513; 0.2350 0.7576 0.0027; 0.2324 0.7616 0.5048; 0.2302 0.2502 0.9987", "Zr": "0.0116 0.7642 0.7584; 0.9832 0.4943 0.9988; 0.0159 0.2532 0.2509; 0.7590 0.9876 0.7499; 0.7686 0.9935 0.2419; 0.7310 0.7431 0.9875; 0.7680 0.4882 0.2548; 0.7298 0.2636 0.9989; 0.4930 0.9926 0.9982; 0.4870 0.9924 0.5025; 0.5198 0.2585 0.2592; 0.2625 0.9899 0.7565; 0.2594 0.4907 0.7509; 0.2634 0.4874 0.2515; 0.2351 0.2557 0.5003", "O": "0.8587 0.8555 0.8734; 0.8821 0.8531 0.6211; 0.8677 0.8529 0.3689; 0.9165 0.8800 0.1168; 0.9243 0.5913 0.8143; 0.8162 0.5898 0.5725; 0.9348 0.5909 0.3205; 0.8203 0.5929 0.0788; 0.8449 0.3703 0.8621; 0.8879 0.3632 0.6230; 0.8706 0.3527 0.3766; 0.8853 0.3511 0.1191; 0.9306 0.0917 0.8293; 0.8204 0.0951 0.5796; 0.9336 0.0878 0.3238; 0.8216 0.0917 0.0621; 0.6092 0.8760 0.8675; 0.6341 0.8925 0.6221; 0.6176 0.8947 0.3701; 0.6507 0.8814 0.1187; 0.6814 0.6310 0.8117; 0.5650 0.6621 0.5643; 0.6858 0.6574 0.3235; 0.5650 0.6529 0.0691; 0.5934 0.3727 0.8908; 0.6475 0.4002 0.6457; 0.6195 0.3945 0.3864; 0.6340 0.3955 0.1328; 0.6736 0.1467 0.8315; 0.5689 0.1642 0.5728; 0.6903 0.1604 0.3284; 0.5746 0.1481 0.0879; 0.3627 0.8516 0.8762; 0.3822 0.8517 0.6271; 0.3700 0.8500 0.3772; 0.4005 0.8571 0.1247; 0.4266 0.5857 0.8222; 0.3174 0.5918 0.5733; 0.4350 0.5860 0.3184; 0.3139 0.5883 0.0746; 0.3543 0.3538 0.8768; 0.3870 0.3565 0.6271; 0.3684 0.3563 0.3798; 0.3846 0.3475 0.1276; 0.4300 0.0883 0.8205; 0.3168 0.0869 0.5734; 0.4340 0.0895 0.3247; 0.3206 0.0866 0.0694; 0.1014 0.9039 0.8972; 0.1309 0.8960 0.6347; 0.1183 0.8957 0.3822; 0.1605 0.8728 0.1437; 0.1768 0.6627 0.8262; 0.0668 0.6606 0.5768; 0.1819 0.6538 0.3333; 0.0662 0.6542 0.0742; 0.1046 0.3897 0.8716; 0.1352 0.3934 0.6227; 0.1157 0.3900 0.3730; 0.1340 0.3850 0.1217; 0.1813 0.1627 0.8167; 0.0641 0.1588 0.5715; 0.1857 0.1575 0.3192; 0.0652 0.1384 0.0665"}}, "notes_on_the_results": {"doubts": ["In every method the tetragonal cell has distorted with the cell's own period, and only 43 to 53% of the Hf and Zr that could have eight bonds keep them. That can halve its permittivity.", "In every method the monoclinic cell lies 33 to 38% of the way from the pure phase to the tetragonal phase, so its permittivity can be far from an undistorted one's."]}, "run_times": ["one phase's search with PET-MAD, and its r²SCAN+rVV10 relaxations in our DFT code, 3 runs (96 atoms): 207 to 269 s each on 4 vCPUs (AMD EPYC).", "one phase's search with PET-MAD, and its r²SCAN+rVV10 relaxations in our DFT code, 3 runs (96 atoms): 261 to 328 s each on 8 vCPUs (AMD EPYC).", "one phase's r²SCAN+rVV10 relaxations in our DFT code as a clamped film, with starts and steps from PET-MAD, 3 runs (96 atoms): 385 to 444 s each on 8 vCPUs (AMD EPYC, Intel Xeon).", "r²SCAN+rVV10 relaxations and responses to fields and strains, for 3 phases, in our DFT code (96 atoms): 2,424 s on 16 vCPUs (AMD EPYC).", "the phases relaxed again in r²SCAN, in our DFT code, with steps from PET-MAD (96 atoms): 198 s on 8 vCPUs (AMD EPYC).", "r²SCAN relaxations and responses to fields and strains, for 3 phases, in our DFT code (96 atoms): 1,430 s on 16 vCPUs (AMD EPYC).", "the phases relaxed again in PBEsol, in our DFT code, with steps from PET-MAD (96 atoms): 192 s on 8 vCPUs (Intel Xeon).", "PBEsol relaxations and responses to fields and strains, for 3 phases, in our DFT code (96 atoms): 1,990 s on 16 vCPUs (Intel Xeon).", "the phases relaxed again in LDA, in our DFT code, with steps from PET-MAD (96 atoms): 260 s on 8 vCPUs (Intel Xeon).", "LDA relaxations and responses to fields and strains, for 3 phases, in our DFT code (96 atoms): 1,060 s on 16 vCPUs (AMD EPYC).", "HSE06 single points in our DFT code, with a search for lower electronic states (96 atoms): 30 s on one H100."]}